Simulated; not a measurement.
{"formula": "W2Rh3Ir3", "space_group": "P-6m2", "property": "electric field gradients and quadrupole couplings", "method": {"name": "r²SCAN", "program": "dft", "known_error": "These runs use's own PAW data, which differ from the ground state's."}, "notes": ["The gradients are for atoms at rest. Vzz is the tensor's principal value of largest size. A coupling is the size of eQVzz/h, for the isotope's tabulated quadrupole moment Q (Stone, IAEA, INDC(NDS)-0833, 2021). A site's number counts its element's sites in the structure's order.", "Spin–orbit coupling is left out, which can move the gradients at and beside W and Ir. In our tests it moved some heavy elements' by next to nothing, and Bi's in Bi₂Se₃ by over half.", "We haven't compared a gradient at W1 and W2 with measurement, so the known error doesn't cover it."], "caution": "Some of these results are doubtful; see the notes after them.", "structure": {"cell": {"a": 5.486, "c": 4.371}, "sites": [["W", "1a", 0, 0, 0], ["W", "1d", "1/3", "2/3", 0.5], ["Rh", "3j", 0.4997, 0.5003, 0], ["Ir", "3k", 0.8325, 0.1675, 0.5]], "relaxed_in": "r²SCAN", "starting_structure": "a calculated one from the Open Quantum Materials Database"}, "values": {"sites": {"W1": {"Vzz_1e21_V_per_m2": -13.3, "asymmetry": 0.0}, "W2": {"Vzz_1e21_V_per_m2": 0.53, "asymmetry": 0.0}, "Rh": {"Vzz_1e21_V_per_m2": -1.79, "asymmetry": 0.18}, "Ir": {"Vzz_1e21_V_per_m2": -3.53, "asymmetry": 0.94, "Vzz_axis": "along c", "isotope": "191Ir", "quadrupole_coupling_size_MHz": 69.6, "highest_NQR_line_MHz": 39.6}}}, "ground_state": {"method": "r²SCAN", "program": "dft", "energy_above_hull_meV_per_atom": 0, "magnetic_order": "none"}, "notes_on_the_results": {"notes": ["By Löwdin's projections in the DFT code, Ir's d orbitals hold 7.86 electrons, and dxy + dx²−y² − (dxz + dyz)/2 − dz² is 0.00, with z along the axis of Vzz. These counts move charge from anions to cations, so they compare only between sites with like neighbours, and to about 0.03 electron. A positive imbalance makes Vzz more positive, but uneven p orbitals, which aren't counted, often outweigh it.", "The gradient at Ir is less sure than the known error says.", "At W1, W2 and Rh, a coarser mesh of k-points may change the gradient by up to a quarter, or by 0.04 × 10²¹ V/m² where it is small.", "Where the asymmetry is near 1, Vzz's sign and axis say little."]}, "run_times": {"this_property": ["r²SCAN single point with electric field gradients (8 atoms, 4,275 k-points): 2.1 min on 4 vCPUs (Intel Xeon).", "r²SCAN single point with electric field gradients on a coarser k-mesh as a check (8 atoms, 2,160 k-points): 42 s on 4 vCPUs (Intel Xeon).", "r²SCAN single point (8 atoms, 891 k-points): 20 s on 4 vCPUs (AMD EPYC).", "Together these used 12 vCPU-minutes."]}}